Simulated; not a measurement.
{"formula": "Na5Sr3", "space_group": "P4/mmm", "property": "orbital make-up of the electronic states", "method": {"name": "r²SCAN, with Löwdin's projections of the states", "program": "our DFT code", "known_error": "In our tests on 61 crystals, our DFT code and VASP agreed within 0.05 eV on a centre and 1 point on a share nine times in ten, but another choice of orbitals often changes a share by 10 to 60% of itself, and typically moves a centre by 0.1 eV, or by 0.3 for an early metal's d and 0.7 for a metal's p."}, "notes": ["Our DFT code projects the states on free atoms' orbitals, made orthogonal by Löwdin's method, and our own script averages over energy, so counts and shares are approximate.", "Densities of states are of both spins, and are converged to about 5%, except beside narrow peaks and in dips. Those at the Fermi level are averaged over about 0.1 eV, so beside a steep edge they take in its tail.", "The empty d shell of Sr is projected on for the shares, and not for the counts.", "The d shell of Sr is wide enough to take in part of the neighbours' states, so its weight at the Fermi level can be too high."], "caution": "Some of these results are doubtful; see the notes after them.", "values": {"states_at_the_fermi_level_per_eV_per_atom": 0.78, "mean_states_per_eV_per_atom_in_ranges_from_the_fermi_level": {"−1.5 to 0 eV": 0.57, "−0.3 to 0 eV": 0.71, "0 to 0.3 eV": 0.72, "0 to 1.5 eV": 0.95}, "shares_at_the_fermi_level_percent": {"Sr 4d": 49, "the rest": 51}, "states_at_the_fermi_level_per_eV_per_atom_of_its_element": {"Sr 4d": 1.02}}, "structure": {"cell": {"a": 4.288, "c": 19.532}, "sites": [["Na", "1a", 0, 0, 0], ["Na", "2g", 0, 0, 0.2092], ["Na", "2h", 0.5, 0.5, 0.1072], ["Sr", "1b", 0, 0, 0.5], ["Sr", "2h", 0.5, 0.5, 0.3422]], "relaxed_in": "r²SCAN", "starting_structure": "a calculated one from the Alexandria database"}, "ground_state": {"method": "r²SCAN", "program": "our DFT code", "energy_above_hull_meV_per_atom": 15, "magnetic_order": "none"}, "notes_on_the_results": {"notes": ["This analysis names no shell of its elements.", "Within 1.5 eV of the Fermi level the density of states, per eV and atom and averaged over about 0.1 eV, is highest (1.28) at +0.75 eV. Within 1.5 eV of the Fermi level it is lowest (0.45) at the lower end of that range.", "The rest of the states lies in shells that aren't named, such as most elements' outer s, or in no orbital, as between the atoms. At the Fermi level it is so large that the named shells are a poor description. Most metals' empty p shells aren't projected on, so their neighbours' counts and shares take in part of that weight.", "The remaining notes are on the crystal's structure and ground state.", "The crystal's relaxation began in space group Cmmm with 8 atoms in the primitive cell, and ended within 0.03 Å of the higher symmetry of space group P4/mmm."]}, "run_times": {"this_property": ["Our DFT code, r²SCAN single point with density of states (8 atoms, 192 k-points, 900-point k-mesh for the density of states): 26 s on 16 vCPUs (Intel Xeon)."]}}